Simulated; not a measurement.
{"formula": "Mg3PdAu4", "space_group": "P4/mmm", "property": "Mössbauer parameters", "of": {"nucleus": "197Au"}, "method": {"name": "r²SCAN", "program": "dft", "known_error": "Those of linear gold(I) were 11 to 38% too small, and those of square-planar gold(III) up to 1.9 mm/s off, most of all where the measured one is near zero."}, "notes": ["Spin–orbit coupling is left out, which can move the gradients at and beside Au. In our tests it moved some heavy elements' by next to nothing, and Bi's in Bi₂Se₃ by over half.", "The line was fitted to shifts from −1.47 to +2.45 mm/s, so one outside that range may be further off."], "values": {"sites": {"Au": {"isomer_shift_mm_per_s": null, "quadrupole_splitting_mm_per_s": -1.03, "Vzz_1e21_V_per_m2": -9.69, "asymmetry": 0.01, "Vzz_axis": "at right angles to c"}}}, "structure": {"cell": {"a": 4.33, "c": 7.24}, "sites": [["Mg", "1a", 0, 0, 0], ["Mg", "1b", 0, 0, 0.5], ["Mg", "1c", 0.5, 0.5, 0], ["Pd", "1d", 0.5, 0.5, 0.5], ["Au", "4i", 0, 0.5, 0.245]], "relaxed_in": "r²SCAN", "starting_structure": "a calculated one from the Alexandria database"}, "ground_state": {"method": "r²SCAN", "program": "dft", "energy_above_hull_meV_per_atom": 43, "magnetic_order": "none"}, "notes_on_the_results": {"notes": ["The parameters are for atoms at rest. Velocities are for the γ ray of 77.3 keV. The splitting has the sign of eQVzz, for the ground level's tabulated quadrupole moment Q of +547 mb (Stone, IAEA, INDC(NDS)-0833, 2021).", "At Au the isomer shift comes out as +3.16 mm/s.", "By Löwdin's projections in the DFT code, Au's d orbitals hold 9.81 electrons, and dxy + dx²−y² − (dxz + dyz)/2 − dz² is +0.01, with z along the axis of Vzz. These counts move charge from anions to cations, so they compare only between sites with like neighbours, and to about 0.03 electron. A positive imbalance makes Vzz more positive, but uneven p orbitals, which aren't counted, often outweigh it.", "The isomer shift is against a source in Pt, from the density at the nucleus by a straight line that is fitted to the measured shifts of 12 sites. It misses those by nearly a fifth of their range, so the shift isn't given as a value.", "The remaining notes are on the crystal's structure and ground state.", "The crystal's relaxation began in space group Pmma with 16 atoms in the primitive cell, and ended within 0.03 Å of the higher symmetry of space group P4/mmm."]}, "run_times": {"this_property": ["r²SCAN single point with electric field gradients (8 atoms, 2,904 k-points): 92 s on 4 vCPUs (Intel Xeon).", "r²SCAN single point with electric field gradients on a coarser k-mesh as a check (8 atoms, 1,440 k-points): 36 s on 4 vCPUs (Intel Xeon).", "r²SCAN single point (8 atoms, 640 k-points): 27 s on 4 vCPUs (Intel Xeon).", "Together these used 10 vCPU-minutes."]}}